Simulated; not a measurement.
{"formula": "LaPO4", "space_group": "Cmcm", "property": "lattice thermal conductivity", "of": {"temperature_K": 600}, "method": {"name": "the phonons' Boltzmann equation with three-phonon, four-phonon and isotope scattering, and wave-like tunnelling between branches, on forces from r²SCAN", "program": "The DFT code, phono3py 4.13 and FourPhonon 1.3, with our own scripts for the force constants", "known_error": "In our test of r²SCAN near 300 K on 44 crystals that are bonded in three dimensions, it lay typically 13% above single crystals' measured values and 50% above polycrystals', and one in ten was off by a factor of 2."}, "notes": ["The crystal is taken as perfectly ordered, and any mixing of its elements on one kind of site, as in a solid solution, would usually lower the conductivity, and greatly if their masses differ widely.", "The conductivity is a mean over directions, for the perfect lattice as it is at 0 K, whether or not that survives to this temperature.", "The force constants were fitted to the forces in 118 randomly displaced supercells, with Born charges found by perturbation theory with r²SCAN.", "The strongest bonds set the cubic forces' share, which says little of a loosely held atom.", "The carriers' medians are weighted by the heat that each mode carries, and that of the free path needn't be the product of the other two. These medians follow whichever modes still carry the heat, so more scattering can raise them.", "Branches are counted from the lowest at each wavevector.", "The phonons' mesh has 686 wavevectors, and a listed mode's share of the heat is that of all its equivalent wavevectors together. The modes nearest Γ also stand for the longer waves that the mesh misses, so their shares, and those of the lowest frequencies, depend on the mesh. The four-phonon rates are sampled at random, so the lifetime and share of a mode that is scattered mostly that way can be far off.", "Tunnelling between branches is in the conductivity, and is left out of the shares of the heat and of the medians.", "An element's sites are numbered in the order in which the structure lists them.", "Wavevectors q are in the reciprocal axes of the conventional cell.", "The remaining notes are on the crystal's structure and ground state.", "The gap in r²SCAN is typically 20 to 30% too narrow, by our tests."], "values": {"conductivity_W_per_m_K": 3.6, "conductivity_by_axis_W_per_m_K": {"a": 3.4, "b": 3.9, "c": 3.6}, "isotopically_pure_conductivity_W_per_m_K": 3.6, "conductivity_in_100_nm_grains_W_per_m_K": 3.1, "conductivity_by_axis_within_one_100_nm_grain_W_per_m_K": {"a": 2.9, "b": 3.3, "c": 3.0}, "frequency_below_which_heat_is_carried_in_100_nm_grains_cm-1": {"50%": 76, "90%": 282}, "percent_of_heat_by_the_lowest_three_branches_in_100_nm_grains": 60, "lattice_thermal_diffusivity_mm2_per_s": 1.4, "isochoric_heat_capacity_MJ_per_m3_K": 2.59, "heat_carriers": {"median_free_path_nm": 12, "median_speed_km_per_s": 3.2, "median_lifetime_ps": 3.2, "percent_of_heat_capacity_that_carries_half_the_heat": 1.7}, "frequency_below_which_heat_is_carried_cm-1": {"50%": 67, "90%": 194}, "percent_of_heat_by_frequency_cm-1": {"0 to 100": 72, "100 to 200": 18, "200 to 300": 2, "300 to 400": 1, "400 to 500": 1, "500 to 600": 2, "over 600": 4}, "percent_of_heat_by_branch": {"1": 27, "2": 23, "3": 13, "4": 14, "5": 3, "6": 1, "7 to 36": 19}, "modes_that_carry_the_most_heat": [{"branch": 4, "at": "q = (1/7, 1/7, 1/7)", "equivalent_wavevectors": 8, "frequency_cm-1": 67, "speed_km_per_s": 5.6, "lifetime_ps": 4.8, "percent_of_heat": 1.8}, {"branch": 4, "at": "q = (0, 0, 1/7)", "equivalent_wavevectors": 2, "frequency_cm-1": 45, "speed_km_per_s": 6.4, "lifetime_ps": 11, "percent_of_heat": 1.7}, {"branch": 2, "at": "q = (0, 0, 1/7)", "equivalent_wavevectors": 2, "frequency_cm-1": 19, "speed_km_per_s": 2.9, "lifetime_ps": 52, "percent_of_heat": 1.6}, {"branch": 3, "at": "q = (1/7, 0, 1/7)", "equivalent_wavevectors": 4, "frequency_cm-1": 48, "speed_km_per_s": 5.3, "lifetime_ps": 8.3, "percent_of_heat": 1.5}, {"branch": 4, "at": "q = (0, 1/7, 1/7)", "equivalent_wavevectors": 4, "frequency_cm-1": 62, "speed_km_per_s": 6.0, "lifetime_ps": 5.7, "percent_of_heat": 1.4}, {"branch": 4, "at": "q = (0, 1/7, 0)", "equivalent_wavevectors": 2, "frequency_cm-1": 52, "speed_km_per_s": 6.8, "lifetime_ps": 6.6, "percent_of_heat": 1.4}, {"branch": 1, "at": "q = (1/7, 0, 1/7)", "equivalent_wavevectors": 4, "frequency_cm-1": 25, "speed_km_per_s": 2.7, "lifetime_ps": 28, "percent_of_heat": 1.3}, {"branch": 3, "at": "q = (1/7, 0, 0)", "equivalent_wavevectors": 2, "frequency_cm-1": 41, "speed_km_per_s": 6.0, "lifetime_ps": 9.5, "percent_of_heat": 1.3}], "heat_capacity_weighted_anharmonic_linewidth_percent_of_frequency": 3.9, "that_linewidth_without_four_phonon_scattering_percent": 2.1, "cubic_forces_at_classical_thermal_displacements_percent_of_harmonic": 19, "four_phonon_percent_of_heat_carrying_phonons_scattering": 18, "tunnelling_percent_of_conductivity": 9}, "structure": {"cell": {"a": 7.193, "b": 6.413, "c": 7.287}, "sites": [["La", "4c", 0, 0.1502, 0.25], ["P", "4c", 0, 0.6529, 0.25], ["O", "8f", 0, 0.2006, 0.5819], ["O", "8g", 0.1716, 0.5098, 0.25]], "relaxed_in": "r²SCAN", "starting_structure": "a calculated one from the Open Quantum Materials Database"}, "ground_state": {"method": "r²SCAN", "program": "dft", "energy_above_hull_meV_per_atom": 25, "magnetic_order": "none"}, "notes_on_the_results": {"notes": ["The conductivity would be 31% higher without four-phonon scattering, and 1% higher in the relaxation-time approximation.", "Our own correction for the longest sound waves, which phono3py's mesh samples poorly, gives 9% of the conductivity.", "The grains' walls are taken to scatter every phonon. The conductivity in grains includes 0.32 W/(m K) of tunnelling, which was calculated again with the walls' scattering added to the modes' widths. The values by axis within one grain include tunnelling.", "Tunnelling isn't calculated again for the mean values without four-phonon scattering and with one isotope of each element, but is held at 0.32 W/(m K).", "By the fitted force constants, the lowest optical mode at Γ is 45 cm⁻¹, moving the atoms mostly along a, with 67% of its kinetic energy on La, 21% on O (12% on O2) and 11% on P; and the lowest mode of the waves that double the cell, at q = (0, 0, 1/2), is 33 cm⁻¹, moving the atoms mostly along a, with 64% of its kinetic energy on La, 24% on O (13% on O2 and 11% on O1) and 12% on P. Under 40 cm⁻¹ the fit can be off by tens of cm⁻¹, and can hide a weak instability. A mode can be low because its atoms are heavy, so these shares needn't show which atom is held most loosely.", "A separate calculation of its harmonic spectrum, by frozen waves, found no imaginary mode at its own wavevectors.", "The remaining notes are on the crystal's structure and ground state.", "The crystal lies 25 meV per atom above another structure of this formula, a measured one (COD 9001647) in space group P2_1/c."]}, "run_times": {"this_property": ["Drawing of randomly displaced supercells: 2 s on 4 vCPUs (AMD EPYC).", "r²SCAN single point, 76 runs: from 15 s (36 atoms, 6 k-points) to 59 s (48 atoms, 2×2×2 k-mesh) on 4 vCPUs (Intel Xeon), summing to 31 min.", "r²SCAN single point, 46 runs (60 atoms): from 6 s to 27 s (both of those: 2×2×2 k-mesh) on 16 vCPUs, summing to 10 min.", "r²SCAN DFPT permittivity and Born charges with their ground state (12 atoms, 72 k-points, further k-points of its own for the field's response): 9 s on 16 vCPUs (Intel Xeon).", "phono3py and FourPhonon, phonon Boltzmann transport with three-phonon scattering and randomly sampled four-phonon processes, after a fit of force constants to given forces (12 atoms, 686 three-phonon q-points): 3.8 min on 16 vCPUs (AMD EPYC).", "Together these used 5.9 vCPU-hours."]}}